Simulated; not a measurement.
{"formula": "BiPdTe", "space_group": "P2_13", "property": "Bader charges", "method": {"name": "r²SCAN+rVV10, with Bader's analysis of the density", "program": "our DFT code", "known_error": "In our tests on over 100 crystals, our DFT code's and VASP's mean charges of an element differed by 0.01 e in the median, and by about 0.3 e at most, in perchlorates, where our DFT code's match a calculation with all the electrons."}, "notes": ["A Bader charge is not an oxidation state: in a salt it's usually smaller, and in an alloy it also counts how the atoms share the space.", "Our own script averages the atoms' charges, and gives any maximum of the density on a bond between two like atoms of a non-metal or metalloid to those atoms.", "Electrons between the atoms, as in an electride, count as an atom's unless the density has a maximum there.", "The values leave out spin–orbit coupling."], "structure": {"cell": {"a": 6.688}, "sites": [["Bi", "4a", 0.3688, 0.3688, 0.3688], ["Pd", "4a", 0.0038, 0.0038, 0.0038], ["Te", "4a", 0.626, 0.626, 0.626]], "relaxed_in": "r²SCAN+rVV10", "starting_structure": "a calculated one from the Materials Project"}, "values": {"mean_charges_e": {"Bi": 0.55, "Pd": -0.34, "Te": -0.2}, "mean_basin_volumes_Å3": {"Bi": 26.0, "Pd": 19.8, "Te": 29.0}}, "ground_state": {"method": "r²SCAN+rVV10", "program": "our DFT code", "energy_above_hull_meV_per_atom": 0, "magnetic_order": "none"}, "run_times": {"this_property": ["Our DFT code, r²SCAN+rVV10 single point with Bader charges (12 atoms, 432 k-points): 17 s on 16 vCPUs (AMD EPYC)."]}}